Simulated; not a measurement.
{"formula": "Sr2PtAu3Ge4", "space_group": "P-4m2", "property": "optical response and colour of a metal", "method": {"name": "r²SCAN", "program": "dft", "known_error": "In our tests on 21 metals, its reflectance near 633 nm missed the measured one by 4 percentage points in the median, but by 19 to 28 in copper, TiN and AuAl₂, and in an earlier test by 38 in VN."}, "notes": ["The spectrum is that of independent particles, without local fields or spin–orbit coupling. The free electrons' damping isn't calculated, but taken as 0.1 eV. The transitions between bands are smeared by 0.1 eV, and their lifetimes, which would smooth peaks and dips, are left out.", "A reflectance is a flat surface's at normal incidence, and the colour is that of its mirror reflection in daylight. They and ε are means over polarisations. The film is free-standing and has that mean ε, and the sunlight is AM1.5G. The sphere is far smaller than the wavelength, and a value for a range is a mean over photon energy. The dip is the lowest clear local minimum from 390 to 750 nm, and its place is only rough.", "r²SCAN puts the filled d bands of Au too high, so any transitions from them begin too low, in a true metal by some tenths of an eV.", "The lowest plasmon is taken as the first energy at which ε₁ rises through zero with an ε₂ under 2, or under 5 if that zero is sharp. The strongest peak of energy loss can lie far higher. Over 8 eV ε₁ often grazes zero, so the plasmon can be many eV wide, and another zero could have counted. Its energy hasn't been tested against measurement."], "structure": {"cell": {"a": 4.5, "c": 10.427}, "sites": [["Sr", "2g", 0, 0.5, 0.247], ["Pt", "1a", 0, 0, 0], ["Au", "1b", 0.5, 0.5, 0], ["Au", "2g", 0, 0.5, 0.6329], ["Ge", "1c", 0.5, 0.5, 0.5], ["Ge", "1d", 0, 0, 0.5], ["Ge", "2g", 0, 0.5, 0.8789]], "relaxed_in": "r²SCAN", "starting_structure": "a calculated one from the Alexandria database"}, "values": {"unscreened_plasma_energy_of_free_electrons_eV": 5.04, "least_unscreened_plasma_energy_over_polarisations_eV": 3.33, "polarisation_of_plasmon_and_onset": "across c", "lowest_plasmon_eV": 13.04, "interband_onset_eV": null, "reflectance_percent": {"450 nm": 46, "550 nm": 52, "633 nm": 57, "650 nm": 59}, "permittivity_at_633_nm": {"ε1": -5.2, "ε2": 12}, "dip_in_reflectance": {"wavelength_nm": 400, "reflectance_percent": 38}, "interband_ε2": {"0.5 eV": 56, "0.75 eV": 38, "1 eV": 30, "1.25 eV": 24, "1.5 eV": 14, "2 eV": 11, "3 eV": 7.1, "5 eV": 6.6}, "plasmonic_quality_−ε1/ε2_at_633_nm": 0.45, "colour_CIELAB": {"L*": 78, "a*": -2, "b*": 6, "C*": 6}, "sunlight_absorbed_by_an_opaque_piece_percent": 37, "daylight_through_a_10_nm_film_percent": 35, "width_of_hyperbolic_range_eV": 0.0, "absorption_of_a_small_sphere_in_water_um2_per_um3": {"400 to 700 nm": 26, "700 to 1350 nm": 5.7}, "mean_interband_ε2_from_800_to_2500_nm": 30}, "ground_state": {"method": "r²SCAN", "program": "dft", "energy_above_hull_meV_per_atom": 36, "magnetic_order": "none"}, "notes_on_the_results": {"notes": ["The free electrons' plasma energy is 5.04 eV (5.7 across c and 3.3 along c). The plasmon is given for light polarised across c, where the crystal conducts best. That polarisation's ε₁ first rises through zero at 4.54 eV, but with an ε₂ of 5.9 that is too damped to count as a plasmon. The lowest zero that is sharp, or has little loss, is the plasmon at 13.04 eV.", "Up to 8 eV, the mean ε₂ of the transitions between bands has a local peak of 9.0 at 3.4 eV. For light polarised across c, the ε₂ of the transitions between bands is already over 1 at 0.3 eV, the lowest energy that is looked at, so no onset is given. A clear window, in which it stays under 1 just above the plasmon, is looked for only where the plasmon lies under 5 eV.", "At 633 nm, depending on the polarisation, it reflects 57% across c and 55% along c, a contrast of 2 points.", "The absorption of a small sphere of it in water has no strong, clear peak between 0.5 and 5 eV, but rises to 59 μm² per μm³ by 5 eV. The sphere's plasmon needs ε₁ near −3.5 and a small ε₂.", "From 2.75 eV to 3.79 eV, ε₁ is negative for one polarisation and positive for another, and that is the widest of several such stretches. But to count as hyperbolic it has to be larger in size than ε₂ in both, and no such range is 0.05 eV wide. Within that stretch it comes nearest at 2.89 eV, where ε is −2.8 + 7.8i across c and 2.0 + 5.6i along c."]}, "run_times": {"this_property": ["r²SCAN single point with independent-particle optics (10 atoms, 294 k-points, 147-point k-mesh for the optics, 154 bands, k·p interpolation between the k-points): 95 s on 4 vCPUs (AMD EPYC)."]}}